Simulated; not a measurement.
{"formula": "WMn4Al3", "space_group": "P4/mmm", "property": "magnetocrystalline anisotropy and orbital moments", "method": {"name": "r²SCAN with spin–orbit coupling, in the projected form, by second variation, summed by tetrahedra", "program": "dft", "known_error": "On 20 ferromagnetic metals in our tests, given their measured structures and orders, it had the measured easy direction for 16 and the anisotropy constant within a factor of two for 10, but another order can reverse its sign. r²SCAN has no unique form for spins that can tilt. On 60 random magnets with small cells, in the DFT code but with smearing, older PAW data and coarser k-meshes, the spin–orbit part in its multicollinear form, which we trust less, differed from the projected form's by a median of 21%, and had the other sign for 6. In the projected form, second variation came within 10% of self-consistent runs for 56 of the 58 of those that had both."}, "notes": ["The anisotropy is for 0 K, and includes the dipolar energy. We haven't tested the orbital moments against measurements.", "The remaining notes are on the crystal's structure and ground state.", "r²SCAN can give a metal moments that are too large, or that the real one lacks, and can choose the wrong order.", "r²SCAN's large moments on Mn made several metals' volumes over 5% too large in our tests."], "structure": {"cell": {"a": 2.959, "c": 12.08}, "sites": [["W", "1a", 0, 0, 0], ["Mn", "2h", 0.5, 0.5, 0.1194], ["Mn", "2h", 0.5, 0.5, 0.369], ["Al", "1b", 0, 0, 0.5], ["Al", "2g", 0, 0, 0.234]], "relaxed_in": "r²SCAN", "starting_structure": "a calculated one from the Alexandria database"}, "values": {"anisotropy_constant_MJ_per_m3": -0.31, "anisotropy_energy_meV_per_magnetic_atom": -0.1, "easy_plane_at_right_angles_to": "c", "direction_is_clear_of_the_k_point_error": true, "orbital_moments_μB": {"spins along c": {"Mn1": -0.009, "Mn2": 0.023}, "spins along a": {"Mn1": -0.001, "Mn2": 0.018}}}, "ground_state": {"method": "r²SCAN", "program": "dft", "energy_above_hull_meV_per_atom": 101, "magnetic_order": "antiferromagnetic"}, "notes_on_the_results": {"notes": ["In the calculated order, spins are parallel out to 2.96 Å, and opposed in all of the Mn2–Mn2 pairs at 3.16 Å and in none at 4.18 Å. An element's sites are numbered as they come in the structure. The real crystal's pattern can be another.", "Spin–orbit coupling is added to the collinear state by second variation. In r²SCAN the spin moments within atomic spheres are Mn1 ±0.03, Mn2 ±3.15, Al2 ±0.04 μB.", "The spins lie in the plane at right angles to c. Along c they cost 0.103 meV per magnetic atom more, so K = −0.311 MJ/m³, to within about 0.041 from the k-points and how they are summed.", "In meV per magnetic atom, the energy along a less that along c is made of +0.033 from spin–orbit coupling in second variation with smearing, +0.000 from removing the smearing and −0.136 from the dipolar fields between the atoms (without a sample's shape). Half the change in each element's spin–orbit energy is W +0.030, Mn +0.005, Al −0.001. That splits what two elements cause together equally between them, and would add up to the first part if second order were exact.", "Orbital moments are means over a site's atoms, projected on orthogonalised (Löwdin) atomic orbitals, in second variation, and positive where parallel to the atom's spin.", "The dipolar part is summed over the spin density of the run without spin–orbit coupling. It leaves out each atom's field on itself, taking an atom to be all the points that lie nearest to it. With touching spheres as the atoms, it would be −0.134 meV per magnetic atom, in place of −0.136.", "In its projected form, r²SCAN sees the spin density only along the direction that is being tested, so a tilt of the spins away from that direction has no exchange field.", "The finest k-mesh has 4,056 points. The directions' energies are summed on it by tetrahedra, which have no smearing but converge more slowly with the k-mesh. The density, the spin and orbital moments and the elements' shares have a Gaussian smearing of 0.1 eV. The PAW data and the cutoff, of 528 eV, are the defaults of the DFT code."]}, "run_times": {"this_property": ["r²SCAN single point (8 atoms, 507 k-points, spin-polarised): 31 s on 4 vCPUs (Intel Xeon).", "NumPy and SciPy, dipolar sum over the spin density: 5 s on 4 vCPUs (Intel Xeon).", "r²SCAN single point with force-theorem magnetic anisotropy, continued from the converged state (8 atoms, 507 k-points, 4,056-point k-mesh for the non-self-consistent bands, spin-polarised): 5.0 min on 4 vCPUs (Intel Xeon).", "Together these used 22 vCPU-minutes."]}}